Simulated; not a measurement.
{"formula": "Ba3Rh", "space_group": "Cmcm", "property": "one free layer's structure and bands, and the energy to peel it off the crystal", "method": {"name": "r²SCAN+rVV10", "program": "dft", "known_error": "In our tests its exfoliation energies lay within the wide scatter of measurements for three crystals and 35% under the one measurement for a fourth, and of gapless layers only graphene has been compared, whose work function it put 0.3 eV too low."}, "notes": ["The layer's values leave out spin–orbit coupling.", "The layer was relaxed with about 14 Å of vacuum between its images, keeping its symmetry, and wasn't tested for distortions or unstable vibrations. Its cell is converged to about 0.3% by its stress, with any steps made between relaxations in fixed cells.", "The space group and the ground state are the bulk crystal's, as are the sizes of the errors in the later notes, though their warnings about the method hold for the layer too."], "caution": "Some of these results are doubtful; see the notes after them.", "structure": {"free_layer": {"layer_group_in_its_standard_setting": "pmmn", "cell": {"a": 4.282, "b": 10.975, "gamma": 90.0}, "columns": ["element", "x", "y", "height_Å"], "atoms": [["Ba", 0.75, 0.25, -2.142], ["Ba", 0.25, 0.5816, -1.46], ["Ba", 0.25, 0.9184, -1.46], ["Ba", 0.75, 0.0816, 1.46], ["Ba", 0.75, 0.4184, 1.46], ["Ba", 0.25, 0.75, 2.142], ["Rh", 0.25, 0.25, -0.043], ["Rh", 0.75, 0.75, 0.043]], "relaxed_in": "r²SCAN+rVV10"}, "bulk_crystal": {"cell": {"a": 4.306, "b": 14.61, "c": 10.69}, "sites": [["Ba", "4c", 0, 0.0998, 0.25], ["Ba", "8f", 0, 0.3508, 0.0784], ["Rh", "4c", 0, 0.7435, 0.25]], "relaxed_in": "r²SCAN+rVV10", "starting_structure": "a calculated one from the Open Quantum Materials Database"}}, "values": {"exfoliation_energy_meV_per_Å2": 44.5, "exfoliation_energy_meV_per_atom": 256, "layer_band_gap_eV": 0.0, "layer_states_at_fermi_level_per_eV_per_atom": 1.01, "layer_work_function_eV": 2.57, "layer_magnetic_order": null, "layer_thickness_between_outermost_nuclei_Å": 4.28, "layer_strain_when_freed_percent": {"least": -0.5, "greatest": 2.7}, "layer_spacing_in_the_crystal_Å": 7.31, "shortest_contact_between_layers_Å": 4.61}, "ground_state": {"method": "r²SCAN+rVV10", "program": "dft", "energy_above_hull_meV_per_atom": 42, "magnetic_order": "ferromagnetic"}, "notes_on_the_results": {"notes": ["Those differ slightly, which adds to the error of any difference between the runs, and can by itself fail a check.", "The crystal's moments died in the free layer, and its values are without them. But its runs passed through a lower state on the way, so it may well be magnetic, and no order is given.", "The shortest contact between the crystal's layers is Ba–Ba, which may be partly a chemical bond, unlike those in the van der Waals crystals of our tests.", "The remaining notes are on the crystal's structure and ground state.", "The crystal lies 42 meV per atom above another structure of this formula, one built by analogy with a form of RhBr₃, in space group C2/m.", "DFT often gives a metal weak moments that the real one lacks, so this one's may not be real."]}, "run_times": {"this_property": ["r²SCAN+rVV10 single point, 7 runs (8 atoms, 702 k-points, spin-polarised): 1.9 to 6.4 min each on 16 vCPUs (Intel Xeon), summing to 26 min.", "r²SCAN+rVV10 single point, 3 runs (8 atoms, 78 k-points, spin-polarised, cell with vacuum): 1.9 to 4.3 min each on 16 vCPUs (Intel Xeon), summing to 9.2 min.", "r²SCAN+rVV10 single point (8 atoms, 65 k-points, cell with vacuum): 90 s on 4 vCPUs (Intel Xeon).", "r²SCAN+rVV10 relaxation in a fixed cell, 5 runs (8 atoms, 78 k-points, cell with vacuum): from 37 s (3 steps) to 94 s (4 steps) on 16 vCPUs, summing to 5.5 min.", "r²SCAN+rVV10 single point with band energies (8 atoms, 65 k-points, bands at 84 k-points, cell with vacuum): 87 s on 16 vCPUs (Intel Xeon).", "Together these used 11 vCPU-hours."]}}